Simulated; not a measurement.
{"formula": "LaCoC2", "space_group": "P4_1", "property": "electric field gradients and quadrupole couplings", "method": {"name": "r²SCAN", "program": "dft", "known_error": "In our tests on 74 crystals, 83 quadrupole couplings of various elements lay typically 10% from the measured ones, and within 25% four times in five, though small ones can be far off."}, "notes": ["The gradients are for atoms at rest. Vzz is the tensor's principal value of largest size. A coupling is the size of eQVzz/h, for the isotope's tabulated quadrupole moment Q (Stone, IAEA, INDC(NDS)-0833, 2021). A site's number counts its element's sites in the structure's order."], "caution": "Some of these results are doubtful; see the notes after them.", "structure": {"cell": {"a": 3.863, "c": 14.467}, "sites": [["La", "4a", 0.1459, 0.1469, 0], ["Co", "4a", 0.3495, 0.641, 0.1533], ["C", "4a", 0.1519, 0.354, 0.6141], ["C", "4a", 0.3429, 0.6394, 0.2881]], "relaxed_in": "r²SCAN", "starting_structure": "a calculated one from the Alexandria database"}, "values": {"sites": {"La": {"Vzz_1e21_V_per_m2": 6.32, "asymmetry": 0.13, "isotope": "139La", "quadrupole_coupling_size_MHz": 31.5, "highest_NQR_line_MHz": 6.73}, "Co": {"Vzz_1e21_V_per_m2": -4.78, "asymmetry": 0.51, "Vzz_axis": "towards a neighbouring C", "isotope": "59Co", "quadrupole_coupling_size_MHz": 48.6, "highest_NQR_line_MHz": 10.1}, "C1": {"Vzz_1e21_V_per_m2": -2.92, "asymmetry": 0.63}, "C2": {"Vzz_1e21_V_per_m2": -3.25, "asymmetry": 0.99}}}, "ground_state": {"method": "r²SCAN", "program": "dft", "energy_above_hull_meV_per_atom": 0, "magnetic_order": "none"}, "notes_on_the_results": {"notes": ["By Löwdin's projections, Co's d orbitals hold 7.85 electrons, and dxy + dx²−y² − (dxz + dyz)/2 − dz² is +0.16, with z along the axis of Vzz. These counts move charge from anions to cations, so they compare only between sites with like neighbours, and to about 0.03 electron. A positive imbalance makes Vzz more positive, but uneven p orbitals, which aren't counted, often outweigh it.", "At La, C1 and C2, a coarser mesh of k-points may change the gradient by up to a quarter, or by 0.04 × 10²¹ V/m² where it is small.", "Where the asymmetry is near 1, Vzz's sign and axis say little.", "The remaining notes are on the crystal's structure and ground state.", "The ground state's bands, in r²SCAN, touch or overlap only slightly, and that functional can close a real gap."]}, "run_times": {"this_property": ["r²SCAN single point with electric field gradients, 2 runs (16 atoms): 23 s (864 k-points) and 26 s (400 k-points) on 16 vCPUs.", "r²SCAN single point (16 atoms, 400 k-points): 20 s on 16 vCPUs (AMD EPYC).", "Together these used 18 vCPU-minutes."]}}